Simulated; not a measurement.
{"formula": "ZrPdSb", "space_group": "Pnma", "property": "Bader charges", "method": {"name": "r²SCAN, with Bader's analysis of the density", "program": "our DFT code", "known_error": "In our tests on over 100 crystals, our DFT code's and VASP's mean charges of an element differed by 0.01 e in the median, and by about 0.3 e at most, in perchlorates, where our DFT code's match a calculation with all the electrons."}, "notes": ["A Bader charge is not an oxidation state: in a salt it's usually smaller, and in an alloy it also counts how the atoms share the space.", "Our own script averages the atoms' charges, and gives any maximum of the density on a bond between two like atoms of a non-metal or metalloid to those atoms.", "Electrons between the atoms, as in an electride, count as an atom's unless the density has a maximum there.", "The values leave out spin–orbit coupling."], "values": {"mean_charges_e": {"Zr": 1.44, "Pd": -0.81, "Sb": -0.64}, "mean_basin_volumes_Å3": {"Zr": 16.0, "Pd": 19.5, "Sb": 23.6}}, "structure": {"cell": {"a": 6.837, "b": 4.339, "c": 7.974}, "sites": [["Zr", "4c", 0.0169, 0.25, 0.1969], ["Pd", "4c", 0.1646, 0.25, 0.5744], ["Sb", "4c", 0.2666, 0.25, 0.8949]], "relaxed_in": "r²SCAN", "starting_structure": "a measured one from the Crystallography Open Database"}, "ground_state": {"method": "r²SCAN", "program": "our DFT code", "energy_above_hull_meV_per_atom": 29, "magnetic_order": "none"}, "run_times": {"this_property": ["Our DFT code, r²SCAN single point with Bader charges (12 atoms, 400 k-points): 13 s on 16 vCPUs (AMD EPYC)."]}}